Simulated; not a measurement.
{"formula": "Sc6IrTe2", "space_group": "P-62m", "property": "Bader charges", "method": {"name": "r²SCAN, with Bader's analysis of the density", "program": "our DFT code", "known_error": "In our tests on over 100 crystals, our DFT code's and VASP's mean charges of an element differed by 0.01 e in the median, and by about 0.3 e at most, in perchlorates, where our DFT code's match a calculation with all the electrons."}, "notes": ["Sites are numbered by element in the order of the structure's list, and are given only where an element's atoms differ by 0.05 e or more.", "A Bader charge is not an oxidation state: in a salt it's usually smaller, and in an alloy it also counts how the atoms share the space.", "Our own script averages the atoms' charges, and gives any maximum of the density on a bond between two like atoms of a non-metal or metalloid to those atoms.", "Electrons between the atoms, as in an electride, count as an atom's unless the density has a maximum there.", "The values leave out spin–orbit coupling."], "caution": "The crystal's structure or ground state is in some doubt; see the notes after the results.", "structure": {"cell": {"a": 7.747, "c": 3.832}, "sites": [["Sc", "3f", 0.3874, 0, 0], ["Sc", "3g", 0.7597, 0, 0.5], ["Ir", "1a", 0, 0, 0], ["Te", "2d", "1/3", "2/3", 0.5]], "relaxed_in": "r²SCAN", "starting_structure": "a calculated one from the Materials Cloud three-dimensional crystals database, as copied in the data set Massive Atomic Diversity"}, "values": {"mean_charges_e": {"Sc": 1.27, "Ir": -3.77, "Te": -1.92}, "charges_of_unlike_sites_e": {"Sc1": 1.24, "Sc2": 1.3}, "mean_basin_volumes_Å3": {"Sc": 13.9, "Ir": 39.8, "Te": 37.8}}, "ground_state": {"method": "r²SCAN", "program": "our DFT code", "energy_above_hull_meV_per_atom": 8, "magnetic_order": "ferromagnetic", "kind_of_order_is_decided_in_this_method": false}, "notes_on_the_results": {"notes": ["The remaining notes are on the crystal's structure and ground state.", "The magnetic order is undecided, since the lowest states are too close to rank with confidence. DFT often gives a metal weak moments that the real one lacks, so this one's may not be real."]}, "run_times": {"this_property": ["Our DFT code, r²SCAN single point with Bader charges (9 atoms, 637 k-points, spin-polarised): 66 s on 4 vCPUs (AMD EPYC)."]}}